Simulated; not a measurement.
{"formula": "Ni5ZnSe", "space_group": "P4/mmm", "property": "electric field gradients and quadrupole couplings", "method": {"name": "r²SCAN", "program": "our DFT code", "known_error": "In our tests on 74 crystals, 83 quadrupole couplings of various elements lay typically 10% from the measured ones, and within 25% four times in five, though small ones can be far off."}, "notes": ["The gradients are for atoms at rest. Vzz is the tensor's principal value of largest size. A coupling is the size of eQVzz/h, for the isotope's tabulated quadrupole moment Q (Stone, IAEA, INDC(NDS)-0833, 2021). A site's number counts its element's sites in the structure's order."], "caution": "Some of these results are doubtful; see the notes after them.", "structure": {"cell": {"a": 3.582, "c": 6.555}, "sites": [["Ni", "1a", 0, 0, 0], ["Ni", "4i", 0, 0.5, 0.2655], ["Zn", "1c", 0.5, 0.5, 0], ["Se", "1b", 0, 0, 0.5]], "relaxed_in": "r²SCAN", "starting_structure": "a calculated one from the Alexandria database"}, "values": {"sites": {"Ni1": {"Vzz_1e21_V_per_m2": -1.22, "asymmetry": 0.0, "isotope": "61Ni", "quadrupole_coupling_size_MHz": 4.78, "highest_NQR_line_MHz": 2.39}, "Ni2": {"Vzz_1e21_V_per_m2": -3.37, "asymmetry": 0.05, "isotope": "61Ni", "quadrupole_coupling_size_MHz": 13.2, "highest_NQR_line_MHz": 6.59}, "Zn": {"Vzz_1e21_V_per_m2": -0.99, "asymmetry": 0.0, "Vzz_axis": "along c", "isotope": "67Zn", "quadrupole_coupling_size_MHz": 2.92, "highest_NQR_line_MHz": 0.877}, "Se": {"Vzz_1e21_V_per_m2": 2.9, "asymmetry": 0.0}}}, "ground_state": {"method": "r²SCAN", "program": "our DFT code", "energy_above_hull_meV_per_atom": 132, "magnetic_order": "none"}, "notes_on_the_results": {"notes": ["The gradient at Ni1 and Ni2 is less sure than the known error says. In our repeats of gradients over 0.3 × 10²¹ V/m² that passed our other checks, our DFT code's and VASP's sizes differed by over a quarter at 17 of 48 sites of Ni and 12 of 44 of Ir, against 4% of all others.", "At Ni1, Ni2 and Se, a coarser mesh of k-points may change the gradient by up to a quarter, or by 0.04 × 10²¹ V/m² where it is small."]}, "run_times": {"this_property": ["Our DFT code, r²SCAN single point with electric field gradients (7 atoms, 4,608 k-points): 12 s on 16 vCPUs (AMD EPYC).", "Our DFT code, r²SCAN single point with electric field gradients (7 atoms, 2,250 k-points): 51 s on 4 vCPUs (Intel Xeon).", "Together these used 6.6 vCPU-minutes."]}}